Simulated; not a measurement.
{"formula": "La2MgIr2", "space_group": "Immm", "property": "orbital make-up of the electronic states", "method": {"name": "r²SCAN, with Löwdin's projections of the states", "program": "our DFT code", "known_error": "In our tests on 61 crystals, our DFT code and VASP agreed within 0.05 eV on a centre and 1 point on a share nine times in ten, but another choice of orbitals often changes a share by 10 to 60% of itself, and typically moves a centre by 0.1 eV, or by 0.3 for an early metal's d and 0.7 for a metal's p."}, "notes": ["Our DFT code projects the states on free atoms' orbitals, made orthogonal by Löwdin's method, and our own script averages over energy, so counts and shares are approximate.", "A shell's centre is the mean energy of the middle 80% of its filled states, over all its element's atoms, and its marks are the means around their 10% and 90% points. Its count includes its share of the bonds, so a formally empty shell has one too.", "Energies are from the Fermi level, and states are counted down to −12 eV, or −17 for La 5d. A shell may have gaps between its marks, so its centre is a mean and needn't be a level. Weight in a distant band can pull a mark far out, and the centre too.", "Densities of states are of both spins, and are converged to about 5%, except beside narrow peaks and in dips. Those at the Fermi level are averaged over about 0.1 eV, so beside a steep edge they take in its tail.", "The rest of the states lies in shells that aren't named, such as most elements' outer s, or in no orbital, as between the atoms. Most metals' empty p shells aren't projected on, so their neighbours' counts and shares take in part of that weight.", "The d shell of La is wide enough to take in part of the neighbours' states, so its weight in the filled states and at the Fermi level can be too high.", "The f shell of La is empty in the free atom, so its count is mixed in from other states, and its weight in the filled states and at the Fermi level depends much on the projection.", "These states are calculated without spin–orbit coupling, which would split Ir 5d."], "caution": "The crystal's structure or ground state is in some doubt; see the notes after the results.", "values": {"filled_shells": {"La 5d": {"electrons_per_atom": 2.3, "centre_eV": -2.55, "lower_mark_eV": -4.4, "upper_mark_eV": -0.4}, "La 4f": {"electrons_per_atom": 0.2, "centre_eV": -2.01, "lower_mark_eV": -3.4, "upper_mark_eV": -0.4}, "Ir 5d": {"electrons_per_atom": 8.2, "centre_eV": -2.41, "lower_mark_eV": -3.5, "upper_mark_eV": -1.3}}, "states_at_the_fermi_level_per_eV_per_atom": 0.63, "mean_states_per_eV_per_atom_in_ranges_from_the_fermi_level": {"−1.5 to 0 eV": 0.62, "−0.3 to 0 eV": 0.61, "0 to 0.3 eV": 0.62, "0 to 1.5 eV": 0.78}, "shares_at_the_fermi_level_percent": {"La 5d": 50, "Ir 5d": 21, "La 4f": 4, "the rest": 25}, "states_at_the_fermi_level_per_eV_per_atom_of_its_element": {"La 5d": 0.78, "La 4f": 0.068, "Ir 5d": 0.32}}, "structure": {"cell": {"a": 4.357, "b": 6.084, "c": 8.691}, "sites": [["La", "4i", 0, 0, 0.3019], ["Mg", "2b", 0, 0.5, 0.5], ["Ir", "4g", 0, 0.2638, 0]], "relaxed_in": "r²SCAN", "starting_structure": "a calculated one from the Alexandria database"}, "ground_state": {"method": "r²SCAN", "program": "our DFT code", "energy_above_hull_meV_per_atom": 39, "magnetic_order": "none"}, "notes_on_the_results": {"notes": ["Within 1.5 eV of the Fermi level the density of states, per eV and atom and averaged over about 0.1 eV, is highest (1.10) at −1.20 eV. Within 1.5 eV of the Fermi level it is lowest (0.32) at −0.70 eV.", "The remaining notes are on the crystal's structure and ground state.", "Another structure of this formula, one from Alexandria in space group C2/c, lies 10 meV per atom below the crystal."]}, "run_times": {"this_property": ["Our DFT code, r²SCAN single point with density of states (5 atoms, 10×10×10 k-mesh, 19×19×19 k-mesh for the density of states): 24 s on 16 vCPUs (AMD EPYC)."]}}